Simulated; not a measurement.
{"formula": "Rb5TaTl2As4", "space_group": "Pnma", "property": "orbital make-up of the electronic states", "method": {"name": "r²SCAN+rVV10, with Löwdin's projections of the states", "program": "our DFT code", "known_error": "In our tests on 61 crystals, our DFT code and VASP agreed within 0.05 eV on a centre and 1 point on a share nine times in ten, but another choice of orbitals often changes a share by 10 to 60% of itself, and typically moves a centre by 0.1 eV, or by 0.3 for an early metal's d and 0.7 for a metal's p."}, "notes": ["Our DFT code projects the states on free atoms' orbitals, made orthogonal by Löwdin's method, and our own script averages over energy, so counts and shares are approximate.", "A shell's centre is the mean energy of the middle 80% of its filled states, over all its element's atoms, and its marks are the means around their 10% and 90% points. Its count includes its share of the bonds, so a formally empty shell has one too.", "Energies are from the valence-band top, and states are counted down to −17 eV. A shell may have gaps between its marks, so its centre is a mean and needn't be a level. Weight in a distant band can pull a mark far out, and the centre too.", "The shares of the highest filled and the lowest empty state are means over any states that are degenerate with them. Those within 0.3 eV can differ, since a flatter band nearby can outweigh that state.", "The rest of the states lies in shells that aren't named, such as most elements' outer s, or in no orbital, as between the atoms. Most metals' empty p shells aren't projected on, so their neighbours' counts and shares take in part of that weight.", "These states are calculated without spin–orbit coupling, which would split Rb 4p, Ta 5d and Tl 6p.", "The remaining notes are on the crystal's structure and ground state.", "The gap in r²SCAN+rVV10 is typically 20 to 30% too narrow, by our tests."], "values": {"filled_shells": {"Rb 4p": {"electrons_per_atom": 6.0, "centre_eV": -11.74, "lower_mark_eV": -12.1, "upper_mark_eV": -11.2}, "Ta 5d": {"electrons_per_atom": 3.8, "centre_eV": null, "lower_mark_eV": null, "upper_mark_eV": -0.8}, "Tl 6s": {"electrons_per_atom": 1.7, "centre_eV": -5.1, "lower_mark_eV": -7.7, "upper_mark_eV": -1.2}, "Tl 6p": {"electrons_per_atom": 1.7, "centre_eV": null, "lower_mark_eV": null, "upper_mark_eV": -0.4}, "As 4s": {"electrons_per_atom": 1.7, "centre_eV": -9.46, "lower_mark_eV": -11.0, "upper_mark_eV": -7.0}, "As 4p": {"electrons_per_atom": 4.1, "centre_eV": -1.27, "lower_mark_eV": -3.2, "upper_mark_eV": -0.2}}, "shares_within_0.3_eV_of_the_valence_band_top_percent": {"As 4p": 84, "Tl 6p": 5, "Ta 5d": 3, "Tl 6s": 2, "the rest": 6}, "shares_within_0.3_eV_of_the_conduction_band_bottom_percent": {"Tl 6p": 38, "Ta 5d": 23, "As 4p": 13, "As 4s": 4, "Tl 6s": 1, "the rest": 20}, "shares_of_the_highest_filled_state_percent": {"As 4p": 87, "Tl 6s": 3, "Tl 6p": 2, "Ta 5d": 2, "the rest": 5}, "shares_of_the_lowest_empty_state_percent": {"Tl 6p": 45, "Ta 5d": 12, "As 4p": 11, "As 4s": 6, "Tl 6s": 1, "the rest": 25}}, "structure": {"cell": {"a": 19.159, "b": 11.066, "c": 7.708}, "sites": [["Rb", "4c", 0.0216, 0.25, 0.1027], ["Rb", "8d", 0.078, 0.0254, 0.6962], ["Rb", "8d", 0.2483, 0.5511, 0.4801], ["Ta", "4c", 0.3369, 0.25, 0.5831], ["Tl", "4c", 0.1855, 0.25, 0.3185], ["Tl", "4c", 0.4463, 0.25, 0.9277], ["As", "4c", 0.2103, 0.25, 0.6685], ["As", "4c", 0.3355, 0.25, 0.2633], ["As", "8d", 0.102, 0.5682, 0.198]], "relaxed_in": "r²SCAN+rVV10", "starting_structure": "a calculated one from the Materials Project"}, "ground_state": {"method": "r²SCAN+rVV10", "program": "our DFT code", "energy_above_hull_meV_per_atom": 0, "magnetic_order": "none"}, "notes_on_the_results": {"notes": ["Part of Ta 5d lies far down, among the s bands, which pull its lower mark down to −6.3 eV, and can pull its centre too, which comes out at −1.65 eV, so neither is given as a value.", "Part of Tl 6p lies far down, among the s bands, which pull its lower mark down to −10.1 eV, and can pull its centre too, which comes out at −2.18 eV, so neither is given as a value.", "The highest energy at which Rb 4p holds most of the states is −11.39 eV, with no empty range between that and the next filled states."]}, "run_times": {"this_property": ["Our DFT code, r²SCAN+rVV10 single point with density of states (48 atoms, 36 k-points, 120-point k-mesh for the density of states): 9.8 min on 16 vCPUs (AMD EPYC)."]}}